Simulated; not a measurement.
{"formula": "TiO2", "space_group": "C2/m", "property": "point defect", "of": {"defect": "F on O's site", "site": ["O", "4i", 0.133, 0, 0.5036]}, "method": {"name": "r²SCAN supercell at one k-point, searched from several starting structures in PBEsol, relaxed in VASP, given its energies by single points in our DFT code, corrected for its size, and set against HSE06's band edges", "program": "VASP 6.6.1 for the supercells' structures, with our DFT code for their energies, our DFT code for the band edges and the permittivity, and pydefect 0.10.1 for the correction", "known_error": "Twenty donors' levels were 0.15 eV from measured ones on average, but the seven deeper than 0.1 eV were 0.4 off and the worst 1.4; formation energies were 0.5 eV off for Schottky and Frenkel pairs, nearly all in halides, and a like calculation of neutral oxygen vacancies was 0.8 eV off. All those tests but the oxygen vacancies' had VASP's energies for the supercells, and not our DFT code's. The cells weren't relaxed again in our DFT code, which would usually change the energies only slightly. A capture's relaxation and emission peak are more sensitive to that."}, "notes": ["Only the nearest neighbours are listed, so longer bonds may be left out. In such a compound of Ti, HSE06's gap may be too wide as well as too narrow, and the levels' depths err with it. The edges' error also passes into the formation energies of charged states, and of those with a shallow or localised carrier.", "The remaining notes are on the crystal's structure and ground state.", "In a wide-gap oxide of Ti, V, Nb, Ta, Mo or W, the gap in r²SCAN is typically 0 to 15% below the measured edge of absorption, by our tests."], "caution": "Some of these results are doubtful; see the notes after them.", "structure": {"cell": {"a": 12.187, "b": 3.733, "c": 6.561, "beta": 107.01}, "sites": [["Ti", "4i", 0.1007, 0, 0.2097], ["Ti", "4i", 0.1944, 0, 0.7827], ["O", "4i", 0.0583, 0, 0.8705], ["O", "4i", 0.133, 0, 0.5036], ["O", "4i", 0.264, 0, 0.1531], ["O", "4i", 0.3615, 0, 0.7942]], "relaxed_in": "r²SCAN", "starting_structure": "a calculated one from the Materials Project"}, "values": {"host_band_gap_eV": 4.38, "stable_charges": [1, 0], "further_charges_may_be_stable": true, "transition_levels": [{"charges": "+1/0", "above_valence_band_eV": 3.87, "below_conduction_band_eV": 0.51, "kind": "electron localised at the defect"}], "formation_energy_with_fermi_level_at_valence_band_top_eV": {"+1": -3.67, "0": 0.2}, "formation_energy_with_fermi_level_in_mid_gap_eV": -1.48, "growth_for_these_energies": {"favours_the_defect": "most", "chemical_potentials_from_elements_at_0_K_eV": {"F": -4.34, "O": -3.98}, "in_equilibrium_with": ["solid Ti₃O₅F (structure by analogy)"]}, "unpaired_electrons": {"+1": 0, "0": 1}, "capture_of_a_carrier": {"charge_before": 0, "captures": "hole", "zero_phonon_line_eV": 3.87, "relaxation_energy_eV": 0.71, "mean_phonon_energy_meV": 93, "huang_rhys_factor": 7.7, "classical_barrier_to_nonradiative_capture_eV": 3.49, "emission_peak_if_radiative_eV": 3.16, "emission_width_at_300_K_eV": 0.62}}, "ground_state": {"method": "r²SCAN", "program": "our DFT code", "energy_above_hull_meV_per_atom": 0, "magnetic_order": "none"}, "notes_on_the_results": {"notes": ["Charges from +1 to −1 were calculated, in a supercell of 96 atoms whose images lie 9.9 Å apart. There, at one mean-value k-point, away from Γ, VASP relaxed ten defect structures with PBEsol, and then, with r²SCAN, the best at each charge that the defect held. A relaxation stops, often at its first step in the second functional, once it is predicted to gain under 4 meV more in the first or 8 meV in the second, and that gain is counted. One that runs out of steps may have up to 50 meV left. The size correction (after Kumagai and Oba) uses a static permittivity of 26 to 32 by axis. Of three sites it is on the one that is lowest at a charge of +1, by 0.03 and 0.39 eV in PBEsol. Its other charges were started only there, and on another site its levels may differ. Of the four sites that O has, only three were calculated.", "Aligned by the mean electrostatic potential, HSE06's valence-band top lies 0.63 eV below r²SCAN's, and its conduction-band bottom 0.57 eV above r²SCAN's, whose gap is 3.18 eV with the supercell's settings. Unless it is said below, a deep level stays put while those edges move, so its depth changes by that edge's shift.", "The formation energies and levels are from single points in our DFT code with r²SCAN, at the same k-point, on the structures that VASP relaxed: the perfect cell's and the defect's at a charge of +1, and also as the trapped electron distorts it. The elements' energies are our DFT code's too, as the chemical potentials are. The structures, the spins, the orbitals that decide which states count and the relaxation that follows a capture are VASP's. So are r²SCAN's own gap and band edges above, and the energy by which the perfect crystal traps a carrier, which therefore compares only roughly with the energies here.", "At the level (+1/0) the electron is localised on a single Ti (one with 1 F and 5 O neighbours). Its energy is taken from the orbital that it fills, in the distorted cell with that orbital empty, since r²SCAN would spread it out, and moves with the conduction-band bottom from r²SCAN to HSE06. It isn't known whether the defect can turn negative, since no starting structure put a second electron into the first one's distortion.", "At a charge of +1, it has 2 Ti at 1.93 to 2.04 Å, where O had 2 Ti at 1.76 to 1.85 Å. At a charge of 0 the defect has the localised electron. 79% of its orbital is on one Ti. The Ti's 5 bonds to O, of 1.88 to 2.05 Å, lengthen by between 0.03 and 0.08 Å, and its bond to F, of 1.93 Å, lengthens by 0.05 Å.", "At a charge of 0 the defect can capture a hole from the valence-band top, which frees 3.87 eV. The atoms then move, by 0.9 amu^½ Å in mass-weighted distance, and give 0.71 eV to phonons, so the emission peaks at 3.16 eV. Of that relaxation, 0.27 eV is the correction for the cell's size, mostly for the ions' polarisation beyond it. The motion and its forces are only those within the cell. By the forces that set off that motion, the phonons' mean energy is 93 meV, and so the Huang–Rhys factor is 7.7. That makes the band 0.61 eV wide at half its height in the cold, and 0.62 eV at 300 K. The two states' parabolas cross 3.5 eV up, which is the classical barrier to capture without light. Any error in HSE06's gap passes into these energies. Stiff modes rule the phonons' mean energy, so the Huang–Rhys factor is a lower bound. The hole is taken from its band's edge, though by this method it first traps itself in this crystal, by 0.63 eV, which would lower the zero-phonon line by as much. In our tests in GaN, this method's emission peaks were 0.15 to 0.9 eV too low.", "At a charge of −1 the extra electrons spread widely from each of the search's usual starting structures that settled in PBEsol, whose conduction band lies too low. So four distorted starting structures were relaxed again at a k-point where that band lies 0.13 eV higher. None gave a settled structure with those electrons localised in the gap. A DX centre isn't ruled out.", "F₂ and O₂ are taken as no richer than at 1000 K and 1 bar, and all else is at 0 K. With the Fermi level less than 3.67 eV above the valence-band top its energy is below zero, so it would form until it had pushed the Fermi level back.", "Another form of this crystal is 2 meV per atom lower, so this one may be unstable to a distortion that this supercell can't hold."]}, "run_times": {"this_property": ["Our DFT code, r²SCAN single point, 4 runs: from 7 s (12 atoms, 72 k-points) to 84 s (96 atoms, 1 k-point) on 4 vCPUs, summing to 3.4 min.", "Our DFT code, HSE06 single point with band energies (12 atoms, 36 k-points, bands at 6 k-points): 52 s on 16 vCPUs (AMD EPYC).", "Our DFT code, r²SCAN single point with band energies, 2 runs (12 atoms, 135 k-points): 7 s (bands at 4 k-points) and 17 s (bands at 18 k-points) on 4 vCPUs.", "Our DFT code, r²SCAN DFPT Γ-point phonons, permittivity and Born charges with their ground state (12 atoms, 72 k-points, further k-points of its own for the field's response): 17 s on 16 vCPUs (AMD EPYC).", "pydefect, finite-size charge corrections, 14 runs: 2 to 4 s each on 4 vCPUs, summing to 34 s.", "Its runs, timed or not, include those on the perfect crystal, and any on an element, but not those behind its hull of competing phases."]}}